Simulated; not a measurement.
{"material": "perovskite LaAlO₃, stress-free", "wanted": "its permittivity, soft modes and gap, as a capacitor's dielectric", "series": ["perovskite AAlO₃, stress-free: A changes", "perovskite LaMO₃, stress-free: M changes"], "method": "Plane-wave PAW DFT in VASP 6.6.1 (a patched build, r10), at 0 K and without spin, in a neutral periodic cell, La₄Al₄O₁₂. It has a cutoff of 600 eV, mostly the GW potentials, a correction for Pulay stress, and 16 k-points, moved a quarter of a step off Γ. The learned potential PET-MAD searched for distortions from 34 shaken starts, and PBEsol relaxed its lowest 3 minima and went on from the lowest. Each functional relaxed the atoms and the lattice itself, and went on downhill wherever a vibration at Γ was unstable, alone or with a strain, whose stiffness was taken from the learned potential. So only distortions with this cell's period were tried. Force constants are by central differences: along all 57 directions in PBEsol, and along the soft and polar ones (9 in r²SCAN+rVV10 and 9 in the LDA) in the others, with PBEsol's between the rest. Optical permittivities and Born charges are by perturbation theory, which VASP doesn't have for meta-GGAs. So each permittivity that is labelled r²SCAN+rVV10 has that functional's structure and forces, but PBEsol's optical part and Born charges on that structure. For fields of 1 MV/cm, the atoms are relaxed at fixed strain under the field's forces on their zero-field Born charges, with the symmetry that the field leaves. Gaps are on a finer mesh through Γ. A hybrid's is for the r²SCAN+rVV10 structure, as PBEsol's gap there plus the hybrid's change from it on a coarse mesh. The dielectric-dependent hybrid is PBE0 with its share of exact exchange set to 1 over PBEsol's mean optical permittivity there.", "definitions": "Permittivities are relative and at fixed strain, for one domain with classical ions at 0 K, and have no part from moving walls, hopping defects or carriers. a, b and c are the conventional axes of the ideal perovskite structure, as this cell deforms them. Where it shears them, values along a, b and c are along the three perpendicular directions that lie nearest to them. A mean is a third of the trace. A numerical range is for every force constant being 0.1 eV/Å² stiffer or softer, and a permittivity is given as over a value where a direction that carries a dipole is too flat to resolve. The permittivity between two fields is the change in electric displacement over the change in field, each applied to the relaxed cell. An axis's soft mode is the lowest transverse vibration that gives at least a tenth of the ions' permittivity along it, or else the one that gives most. Where several give about a tenth, a slight change in the forces can change which that is. A negative frequency is an imaginary one. A polar distortion is one that allows a polarisation which the ions on their ideal sites wouldn't, and may be only a dopant's off-centring. Shifts are from the nearest ideal sites, less the anions' mean shift. Their polarisation has no part from the electrons, and includes that of the atoms that move around a dopant or vacancy, which isn't ferroelectricity. Space groups hold within 0.012 Å, and coordinations are Hoppe's effective ones. A cell's framework is the bonds of the cations on Al's sites, up to 1.3 times each one's mean length. The cell counts as its phase while it keeps most of the ideal framework's bonds, gains few others, and keeps roughly its shape, so it may be tilted, distorted, or rebuilt around a dopant.", "known_errors": ["Against measurements, where the first method is judged by marks that were set beforehand. In these checks alone, a cell with any polar distortion counts as having a 1/ε of 0, since none of the measured crystals is ferroelectric.", "1/ε of zirconates, hafnates, scandates and like perovskites at room temperature, in r²SCAN+rVV10, PBEsol and the LDA: 22 values are off by a mean 10%, 13% and 11%, or with signs −2.5%, −8% and −2.3% (mark 20%). That passes.", "1/ε between undoped oxides or their axes, in r²SCAN+rVV10, PBEsol and the LDA: 20 changes are off by 23%, 24% and 26% of their mean size (mark 50%); the sign is right in 20, 20 and 20 of 20 (mark 80%). That passes. Scored again afterwards, with each polar cell's own permittivity: 20 changes are off by 24%, 26% and 26% of their mean size; the sign is right in 20, 19 and 20 of 20.", "The permittivity in a field has no check against measurements for such oxides.", "Undoped oxides' soft modes at room temperature, in r²SCAN+rVV10, PBEsol and the LDA: 11 values are off by a mean 17%, 27% and 15%, or with signs −14%, −27% and −9% (mark 15%). That misses.", "Undoped oxides' lattice constants at room temperature, in r²SCAN+rVV10, PBEsol and the LDA: 12 values are off by a mean 0.2%, 0.3% and 1.2%, or with signs −0.2%, −0.3% and −1.2% (mark 0.5%). That passes.", "Undoped oxides' optical permittivity, which for the first method is PBEsol's on its structure, in r²SCAN+rVV10, PBEsol and the LDA: 7 values are off by a mean 15%, 16% and 15%, or with signs 15%, 16% and 15% (mark 10%). That misses.", "Undoped oxides' gaps, mostly optical ones, in HSE06, the dielectric-dependent hybrid, r²SCAN+rVV10, PBEsol and the LDA: 18 values are off by a mean 8%, 6%, 29%, 42% and 40%, or with signs −2.6%, 3.0%, −29%, −42% and −40% (mark 10%); 11 changes are off by 38%, 20%, 38%, 48% and 43% of their mean size (mark 50%); the sign is right in 10, 11, 10, 9 and 10 of 11 (mark 80%). That passes.", "A ferroelectric cell's permittivity is that of one frozen domain. So a dopant or strain that makes it more polar can lower it here, and yet raise it at room temperature, by bringing the Curie point nearer. No such permittivity has a check against measurements.", "A finer k-mesh moved a soft mode's force constant by up to 0.1 eV/Å² in rutile, anatase and SrTiO₃, which is about 3% of a permittivity of 100, and 30% of one of 1,000. Equivalent axes can differ by as much. Four cases were repeated whole on finer meshes, which moved their gaps by under 1%.", "In the first 63 repeats in Quantum ESPRESSO, with other potentials, PBEsol's 1/ε differed by a median 3%. Soft crystals differed more: KTaO₃'s permittivity was about 330 here and 2,500 there, and BaO's 109 and 75.", "The learned potential slightly favours polar forms. Of the first 135 cells that were searched again from another seed, two ended lower, by 1 and 4 meV per formula unit. "], "doubts": ["Some of these results are doubtful; see the notes after them."], "static_permittivity_along_a_b_c": {"r²SCAN+rVV10": [26.4, 26.0, 26.4], "PBEsol": [27.1, 26.1, 27.1], "LDA": [25.5, 25.0, 25.5]}, "mean_static_permittivity": {"r²SCAN+rVV10": 26.2, "PBEsol": 26.7, "LDA": 25.3}, "principal_static_permittivities": {"r²SCAN+rVV10": [25.3, 26.0, 27.4], "PBEsol": [25.1, 26.1, 29.0], "LDA": [24.1, 25.0, 26.9]}, "optical_permittivity_along_a_b_c": {"PBEsol on the r²SCAN+rVV10 structure": [4.82, 4.78, 4.82], "PBEsol": [4.79, 4.72, 4.79], "LDA": [4.77, 4.72, 4.77]}, "along c (the most polarisable axis in PBEsol)": {"static_permittivity's_numerical_range": {"r²SCAN+rVV10": [26.0, 26.7], "PBEsol": [26.7, 27.4], "LDA": [25.2, 25.8]}, "permittivity_between_fields_of_±1_MV_per_cm": {"r²SCAN+rVV10": 26.4, "PBEsol": 27.0, "LDA": 25.6}, "polarisation_gained_in_each_field_uC_per_cm2": {"r²SCAN+rVV10": [2.25, 2.25], "PBEsol": [2.31, 2.31], "LDA": [2.18, 2.18]}, "energy_stored_in_each_field_J_per_cm3": {"r²SCAN+rVV10": [1.12, 1.12], "PBEsol": [1.15, 1.15], "LDA": [1.09, 1.09]}}, "soft_mode_along_a_b_c_per_cm": {"r²SCAN+rVV10": [173, 178, 173], "PBEsol": [166, 175, 166], "LDA": [176, 182, 176]}, "its_share_of_the_ions'_permittivity": {"r²SCAN+rVV10": [0.43, 0.79, 0.43], "PBEsol": [0.44, 0.78, 0.44], "LDA": [0.43, 0.78, 0.43]}, "the_cell's_lowest_and_highest_optical_vibration_per_cm": {"PBEsol": [34, 753]}, "gap_eV": {"r²SCAN+rVV10": 4.19, "PBEsol": 3.73, "LDA": 3.73, "HSE06": 5.15, "dielectric-dependent hybrid": 5.53}, "dielectric-dependent_hybrid's_share_of_exact_exchange": 0.208, "space_group": {"r²SCAN+rVV10": "Imma", "PBEsol": "Imma", "LDA": "Imma"}, "a_b_c_A": {"r²SCAN+rVV10": [3.784, 3.775, 3.784], "PBEsol": [3.784, 3.77, 3.784], "LDA": [3.753, 3.74, 3.753]}, "angles_deg": {"r²SCAN+rVV10": [90.0, 89.9, 90.0], "PBEsol": [90.0, 89.7, 90.0], "LDA": [90.0, 89.8, 90.0]}, "volume_per_formula_unit_A3": {"r²SCAN+rVV10": 54.04, "PBEsol": 53.98, "LDA": 52.67}, "mean_polar_shift_of_Al_along_a_b_c_A": {"r²SCAN+rVV10": [0.0, 0.0, 0.0], "PBEsol": [0.0, 0.0, 0.0], "LDA": [0.0, 0.0, 0.0]}, "mean_angle_at_the_anions_that_join_octahedra_deg": {"r²SCAN+rVV10": 171.1, "PBEsol": 168.2, "LDA": 169.4}, "what_explains_them_in_r²SCAN+rVV10": {"by_element": {"La": {"mean_bond_A": 2.65, "shortest_bond_A": 2.5, "coordination": 11.4, "largest_shift_A": 0.0, "mean_PBEsol_born_charge_along_a_b_c_e": [4.48, 4.37, 4.48]}, "Al": {"mean_bond_A": 1.896, "shortest_bond_A": 1.896, "coordination": 6.0, "largest_shift_A": 0.0, "mean_PBEsol_born_charge_along_a_b_c_e": [2.91, 2.92, 2.91]}, "O": {"largest_shift_A": 0.18, "mean_PBEsol_born_charge_along_a_b_c_e": [-2.46, -2.43, -2.46]}}, "framework's_bonds": {"ideal": 24, "lost": 0, "new": 0}, "valence_edge": {"over_the_mean_potential_at_the_oxygen_cores_eV": 121.88, "elements'_shares": {"O": 0.96}}, "conduction_edge": {"over_the_mean_potential_at_the_oxygen_cores_eV": 126.07, "elements'_shares": {"La": 0.88, "O": 0.12}}}, "second_code": {"method": "PBEsol in Quantum ESPRESSO 7.5, with PseudoDojo's norm-conserving potentials at 100 Ry, on VASP's PBEsol structure and k-points. It has its own optical permittivity, Born charges and forces, with the ions free only along VASP's responses to fields. A negative inverse means that this structure is unstable there.", "1000_over_each_principal_static_permittivity": {"VASP": [34.4, 38.3, 39.9], "Quantum ESPRESSO": [34.5, 38.3, 40.2]}, "mean_optical_permittivity": {"VASP": 4.77, "Quantum ESPRESSO": 4.73}, "its_pressure_less_VASP's_GPa": -0.7}, "wholly_in_r²SCAN+rVV10": {"method": "The same structure and force constants, with r²SCAN+rVV10's own optical permittivity and Born charges, from finite fields on a k-mesh of their own. In tests in PBEsol, such meshes made the optical permittivity 2 to 3% too low.", "static_permittivity_along_a_b_c": [25.7, 25.4, 25.7], "optical_permittivity_along_a_b_c": [4.41, 4.37, 4.41]}, "r²SCAN+rVV10_structure": {"cell_A": [[3.784, 3.775, 0.005], [3.784, -3.775, 0.005], [-0.01, 0.0, -7.568]], "fractional_positions": {"La": "0.9997 0.9997 0.5003; 0.0003 0.0003 0.9997; 0.5003 0.5003 0.4997; 0.4997 0.4997 0.0003", "Al": "0.0000 0.5000 0.7500; 0.0000 0.5000 0.2500; 0.5000 0.0000 0.7500; 0.5000 0.0000 0.2500", "O": "0.9828 0.5172 0.5000; 0.0172 0.4828 0.0000; 0.2670 0.2670 0.7331; 0.5172 0.9828 0.5000; 0.2330 0.2330 0.2669; 0.4828 0.0172 0.0000; 0.2327 0.7673 0.7500; 0.2673 0.7327 0.2500; 0.7673 0.2327 0.7500; 0.7330 0.7330 0.7669; 0.7327 0.2673 0.2500; 0.7670 0.7670 0.2331"}}, "notes_on_the_results": {"doubts": ["In r²SCAN+rVV10 a vibration is so flat that the space group, and the directions of any tilts or polarisation, aren't settled."]}, "run_times": ["a search with the learned potential PET-MAD, 3 runs (10 to 20 atoms): 29 to 97 s each on 16 vCPUs (AMD EPYC).", "PBEsol permittivity and Born charges by perturbation theory in Quantum ESPRESSO (20 atoms): 930 s on 16 vCPUs (AMD EPYC).", "PBEsol forces on displaced atoms in Quantum ESPRESSO, 3 runs (20 atoms): 270 to 393 s each on 16 vCPUs (AMD EPYC).", "a relaxation with the learned potential PET-MAD (10 atoms): 30 s on 8 vCPUs (Intel Xeon)."]}